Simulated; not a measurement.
{"formula": "ZrCuSi", "space_group": "Pnma", "property": "surface energy and work function", "of": {"face": "(0 0 1)", "termination": "Cu, with Si at 0.15 Å beneath it as cut"}, "method": {"name": "r²SCAN on a slab", "program": "dft", "known_error": "In our r²SCAN tests, work functions were 0.2 eV too low on average and up to 0.7 (37 faces of 16 crystals), and five elements' mean surface energies within 21% of measurement; compounds' are untested."}, "notes": ["The surface stress is rough: in our test on one face of a metal, it went from 0.8 to 1.9 N/m with the mesh and the thickness.", "The slab is bare and stoichiometric. A learned potential (PET-OMat) chose its cut and starting positions, from which r²SCAN relaxed it. A reconstruction may have been missed, and no other thickness was tried."], "values": {"surface_energy_J_per_m2": 2.07, "work_function_eV": 4.5, "tensile_surface_stress_averaged_over_directions_N_per_m": 1.8, "outer_atoms_move_out_from_slab_middle_A": {"Cu": -0.09}}, "structure": {"cell": {"a": 6.508, "b": 3.928, "c": 7.242}, "sites": [["Zr", "4c", 0.0079, 0.25, 0.196], ["Cu", "4c", 0.1728, 0.25, 0.5775], ["Si", "4c", 0.2807, 0.25, 0.9014]], "relaxed_in": "r²SCAN", "starting_structure": "a calculated one from the Materials Project", "slab": {"atoms": 24, "thickness_A": 14.5, "surface_cell": {"a": 3.93, "b": 6.51, "gamma": 90.0}}}, "ground_state": {"method": "r²SCAN", "program": "dft", "energy_above_hull_meV_per_atom": 0, "magnetic_order": "none"}, "notes_on_the_results": {"notes": ["The cut breaks 15.6 Cu–Si (2.36 Å), 15.6 Zr–Cu (2.95 to 2.96 Å), 7.8 Zr–Si (2.78 Å) and 7.8 Zr–Zr (3.45 Å) bonds per nm², for the two new faces together."]}, "run_times": {"this_property": ["The learned potential PET-OMat, first guess at the structure, which DFT may not use (12 atoms): 12 s on 4 vCPUs (AMD EPYC).", "The learned potential PET-OMat, screening and relaxations of candidate slabs, 4 runs (at most 112 atoms): from 43 s (1 face) to 2.9 min (13 faces) on 16 vCPUs, summing to 5.4 min.", "r²SCAN relaxation in a fixed cell, 3 runs (cell with vacuum): from 34 s (24 atoms, 60 k-points, 5 steps) to 93 s (48 atoms, 30 k-points, 7 steps) on 16 vCPUs (AMD EPYC), summing to 2.9 min.", "r²SCAN single point, 6 runs: from 22 s (12 atoms, 1,134 k-points) to 68 s (48 atoms, 56 k-points, cell with vacuum) on 16 vCPUs (AMD EPYC), summing to 3.9 min.", "Together these used 3.3 vCPU-hours.", "These runs were for 3 cuts of its faces together."]}}